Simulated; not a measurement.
{"formula": "Na3La2HoSe6", "space_group": "C2/m", "property": "orbital make-up of the electronic states", "method": {"name": "r²SCAN+rVV10, with Löwdin's projections of the states", "program": "our DFT code", "known_error": "In our tests on 61 crystals, our DFT code and VASP agreed within 0.05 eV on a centre and 1 point on a share nine times in ten, but another choice of orbitals often changes a share by 10 to 60% of itself, and typically moves a centre by 0.1 eV, or by 0.3 for an early metal's d and 0.7 for a metal's p."}, "notes": ["Our DFT code projects the states on free atoms' orbitals, made orthogonal by Löwdin's method, and our own script averages over energy, so counts and shares are approximate.", "A shell's centre is the mean energy of the middle 80% of its filled states, over all its element's atoms, and its marks are the means around their 10% and 90% points. Its count includes its share of the bonds, so a formally empty shell has one too.", "The shares of the highest filled and the lowest empty state are means over any states that are degenerate with them. Those within 0.3 eV can differ, since a flatter band nearby can outweigh that state.", "The rest of the states lies in shells that aren't named, such as most elements' outer s, or in no orbital, as between the atoms. Most metals' empty p shells aren't projected on, so their neighbours' counts and shares take in part of that weight.", "The d shells of La and Ho are wide enough to take in part of the neighbours' states, so their weight in the filled states can be too high.", "The f shell of La is empty in the free atom, so its count is mixed in from other states, and its weight in the filled states depends much on the projection.", "r²SCAN puts the empty f levels of La too low, so their share of the lowest empty states can be too high.", "These states are calculated without spin–orbit coupling, which would split Se 4p.", "The remaining notes are on the crystal's structure and ground state.", "Ho is calculated as trivalent, with its 4f electrons held in the core, so their moment and levels are left out. Its PAW file is pslibrary's, regenerated with an added f projector that was set by agreement with VASP.", "The gap in r²SCAN+rVV10 is usually too narrow, but the 4f levels that are left out, above all Pr's and Tb's, can really lie inside a wide gap, and make the real one narrower still."], "structure": {"cell": {"a": 7.381, "b": 12.791, "c": 7.282, "beta": 109.78}, "sites": [["Na", "2a", 0, 0, 0], ["Na", "4g", 0, 0.3327, 0], ["La", "4h", 0, 0.1665, 0.5], ["Ho", "2d", 0, 0.5, 0.5], ["Se", "4i", 0.2594, 0, 0.7372], ["Se", "8j", 0.2395, 0.34, 0.7391]], "relaxed_in": "r²SCAN+rVV10", "starting_structure": "a calculated one from the Alexandria database"}, "values": {"filled_shells": {"La 5d": {"electrons_per_atom": 1.8, "centre_eV": null, "lower_mark_eV": null, "upper_mark_eV": -0.9}, "La 4f": {"electrons_per_atom": 0.2, "centre_eV": -0.8, "lower_mark_eV": -3.5, "upper_mark_eV": -0.2}, "Ho 5d": {"electrons_per_atom": 1.8, "centre_eV": null, "lower_mark_eV": null, "upper_mark_eV": -0.9}, "Se 4p": {"electrons_per_atom": 4.9, "centre_eV": -1.34, "lower_mark_eV": -2.5, "upper_mark_eV": -0.4}}, "shares_within_0.3_eV_of_the_valence_band_top_percent": {"Se 4p": 91, "La 4f": 4, "La 5d": 2, "Ho 5d": 1, "the rest": 2}, "shares_within_0.3_eV_of_the_conduction_band_bottom_percent": {"La 5d": 58, "Ho 5d": 21, "Se 4p": 9, "La 4f": 3, "the rest": 10}, "shares_of_the_highest_filled_state_percent": {"Se 4p": 93, "La 4f": 6, "the rest": 2}, "shares_of_the_lowest_empty_state_percent": {"La 5d": 59, "Ho 5d": 24, "Se 4p": 8, "the rest": 10}}, "ground_state": {"method": "r²SCAN+rVV10", "program": "our DFT code", "energy_above_hull_meV_per_atom": 8, "magnetic_order_without_4f_moments": "none"}, "notes_on_the_results": {"notes": ["Part of La 5d lies far down, among the s bands, which pull its lower mark down to −10.5 eV, and can pull its centre too, which comes out at −2.49 eV, so neither is given as a value.", "Part of Ho 5d lies far down, among the s bands, which pull its lower mark down to −10.8 eV, and can pull its centre too, which comes out at −2.52 eV, so neither is given as a value.", "Energies are from the valence-band top, and states are counted down to −12 eV, or −17 for La 5d, Ho 5d and Se 4p. A shell may have gaps between its marks, so its centre is a mean and needn't be a level. Weight in a distant band can pull a mark far out, and the centre too."]}, "run_times": {"this_property": ["Our DFT code, r²SCAN+rVV10 single point with density of states (12 atoms, 4×4×4 k-mesh, 648-point k-mesh for the density of states): 37 s on 16 vCPUs (Intel Xeon)."]}}